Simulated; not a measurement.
{"formula": "KBF4", "space_group": "Pnma", "property": "electronic permittivity and Born charges", "method": {"name": "HSE06 perturbation theory, with the ions held, on the structure from r²SCAN", "program": "our DFT code", "known_error": "In our tests of HSE06 on 19 crystals without moments, the electronic permittivity was typically 2% from the measured one, and at worst 35% too low."}, "notes": ["The indices and the reflectance, at normal incidence, hold well below the gap and above the vibrations, and the polarisability is by Clausius and Mossotti's relation. A single permittivity is a mean over directions, and the single index and the reflectance follow from the mean electronic permittivity. The principal indices are listed lowest first, and the birefringence is their spread.", "Tensors have x along a and y in the plane of a and b, and a Born tensor is that of the atom at its site's listed position, with a row for each direction of the field. An element's sites are numbered in the structure's order.", "The structure's stability wasn't tested in HSE06.", "The remaining notes are on the crystal's structure and ground state.", "The gap of a halide in r²SCAN is typically 25 to 35% too narrow, by our tests."], "caution": "The crystal's structure or ground state is in some doubt; see the notes after the results.", "structure": {"cell": {"a": 8.577, "b": 5.389, "c": 6.964}, "sites": [["K", "4c", 0.1829, 0.25, 0.1594], ["B", "4c", 0.066, 0.25, 0.6886], ["F", "4c", 0.1878, 0.25, 0.5551], ["F", "4c", 0.4217, 0.25, 0.9029], ["F", "8d", 0.0789, 0.0381, 0.806]], "relaxed_in": "r²SCAN", "starting_structure": "a measured one from the Crystallography Open Database"}, "values": {"electronic_permittivity": 1.79, "refractive_index": 1.34, "principal_refractive_indices": [1.338, 1.338, 1.34], "birefringence": 0.002, "reflectance_below_the_gap": 0.021, "electronic_polarisability_Å3_per_formula_unit": 4.01, "electronic_permittivity_tensor": [[1.79, 0, 0], [0, 1.79, 0], [0, 0, 1.79]], "born_charges_e": [{"site": "K", "mean": 1.19, "tensor": [[1.21, 0, -0.04], [0, 1.16, 0], [-0.03, 0, 1.19]]}, {"site": "B", "mean": 2.26, "tensor": [[2.26, 0, 0.05], [0, 2.27, 0], [0.01, 0, 2.24]]}, {"site": "F1", "mean": -0.85, "tensor": [[-0.95, 0, 0.31], [0, -0.65, 0], [0.33, 0, -0.96]]}, {"site": "F2", "mean": -0.85, "tensor": [[-1.17, 0, 0.31], [0, -0.61, 0], [0.31, 0, -0.76]]}, {"site": "F3", "mean": -0.87, "tensor": [[-0.67, 0.03, -0.04], [0.03, -1.09, 0.3], [-0.02, 0.29, -0.86]]}]}, "measured": ["Measured: refractive index 1.3 (avogadrite, at 589 nm).", "Measured: size of the birefringence 0.001."], "ground_state": {"method": "r²SCAN", "program": "our DFT code", "energy_above_hull_meV_per_atom": 0, "magnetic_order": "none"}, "notes_on_the_results": {"notes": ["The remaining notes are on the crystal's structure and ground state.", "Only estimates put some other structures of this formula higher, so one may still be lower. They rest partly on a stored DFT result in ABINIT's r²SCAN, shifted by a fit to the scale of our DFT code's r²SCAN, and partly on a structure that a learned potential relaxed, and DFT didn't."]}, "run_times": {"this_property": ["Our DFT code, HSE06 single point (24 atoms, 12 k-points): 15 s on 16 vCPUs (AMD EPYC).", "Our DFT code, HSE06 DFPT permittivity and Born charges with their ground state (24 atoms, 12 k-points, further k-points of its own for the field's response): 52 s on 16 vCPUs (AMD EPYC).", "Together these used 18 vCPU-minutes."]}}